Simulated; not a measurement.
{"reaction": "GeF3Cl → GeF3 + Cl", "what": "Loss of Cl from chlorotrifluorogermane as a radical, in the gas", "about": "Each species is calculated as one uncharged molecule in vacuum, in its lowest form found, whatever its form in a real solid, liquid or vapour. Molecules are chosen to fill series, and some have never been made.", "series": ["Loss of Cl from MF3Cl as a radical, in the gas", "Loss of X from GeF3X as a radical, in the gas", "Loss of Cl from GeClZ3 as a radical, in the gas", "Loss of Cl from GeClₙF₄₋ₙ as a radical, in the gas"], "method": {"program": "The DFT code, in Gaussian basis sets, with all electrons and scalar relativity (X2C).", "structures": "Shapes, conformers and spins were searched with the learned potential OrbMol-v2. The lowest few of each spin were then relaxed in PBE0-D3(BJ), which also gave the harmonic vibrations. That used x2c-TZVPPall on C and H, and the energies' basis on other atoms.", "energies": "Single points on those structures, each with a search for lower electronic states, in x2c-TZVPPall (quadruple zeta from K on) with added diffuse functions, and with no counterpoise correction. Open shells are unrestricted, and so is a singlet where that lowers it. Each species has the spin that is lowest in ωB97M-V, which is the main method. ωB97M(2) is a double hybrid.", "CCSD(T)": "On restricted Hartree–Fock orbitals, in x2c-TZVPPall, plus MP2's change on going to x2c-QZVPPall with added diffuse functions. Hf to Hg instead have cc-pwCVTZ-PP and cc-pwCVQZ-PP, with core potentials. The valence is correlated, with any shells just under it, and the rest is frozen. It isn't extrapolated to a complete basis.", "thermal_terms": "An ideal gas at 1 bar, of rigid rotors with PBE0-D3(BJ)'s unscaled harmonic vibrations. The entropy of modes under about 100 cm⁻¹ is damped by Grimme's formula. Only one conformer counts, so entropies and free energies of floppy molecules are rough. All the methods share these terms, and the spin–orbit shift.", "charges_and_bond_orders": "Intrinsic charges and spin populations come from the DFT code's own form of intrinsic atomic orbitals, and bond orders are Wiberg–Mayer indices in similar orbitals.", "spin_orbit_coupling": "Only degenerate radicals' first-order lowering is counted, from their PBE0 orbitals, or for a free atom from the DFT code's built-in PBE atom."}, "check_against_measurements": "On 36 measured main-group bond enthalpies (nearly all to H, halogens or alkyls, and none of them to Ga or In), ωB97M-V is off by a mean of 10 kJ/mol (3.1%), and passes the marks that were set beforehand. Its changes between like molecules are 18% off, and 40 of the 40 clear ones have the right sign. The other methods' mean errors are PBE0-D3(BJ) 4.7% on 39, r²SCAN-D4 5.4% on 39, ωB97M(2) 3.3%, CCSD(T) 3.3% on 38. Cases that the two ωB97M functionals were probably fitted to don't count for those.", "check_of_the_search": "Of 139 random reactions that were searched again, with 2.5 times the effort and other random starts, 0 of 263 species and 2 of 32 saddles came out over 4 kJ/mol lower. The largest fall in a barrier was 41 kJ/mol (13%). The reaction enthalpies moved by a mean of 0.1 kJ/mol (0.04%). That leaves out 1 whose repeat hadn't ended.", "products_less_reactants": {"enthalpy_at_298_K_kJ_per_mol": {"ωB97M-V": 386.8, "PBE0-D3(BJ)": 384.6, "r²SCAN-D4": 384.0, "ωB97M(2)": 392.3, "CCSD(T)": 395.8}, "agreement": "The 5 values agree on its sign. They span 12 kJ/mol, or 3% of ωB97M-V's.", "its_parts_kJ_per_mol": {"ωB97M-V electronic energy": 393.8, "spin–orbit shift": -3.7, "PBE0-D3(BJ) zero-point energy": -6.2, "heating to 298 K": 2.8}, "PBE0-D3(BJ)_entropy_at_298_K_J_per_mol_K": 139, "ωB97M-V_Gibbs_energy_at_1_bar_kJ_per_mol": {"298 K": 345, "500 K": 317, "700 K": 289}, "D3(BJ)_dispersion's_part_of_PBE0's_value_kJ_per_mol": 4.2}, "the_broken_bond_in_PBE0-D3(BJ)": {"ligand": "Cl", "distances_Å": {"Ge–Cl": 2.082}, "bond_order": 0.98, "relaxed_force_constant_N_per_m": 318, "ligand's_intrinsic_charge_e": -0.24, "ligand's_Bader_charge_e": -0.48, "electronic_energy_to_part_the_unrelaxed_fragments_kJ_per_mol": 393, "their_relaxation_afterwards_kJ_per_mol": {"the rest": -3, "the ligand": 0}}, "ceilings_on_the_rate": {"method": "A rough ceiling, as no path was searched: the equilibrium constant, times the rate at which the two products would rejoin if every collision of hard spheres 5 Å across did so, and at most kT/h. A barrier to rejoining, a change of spin or the need to line up makes the real rate lower, perhaps by powers of ten. It's the forward rate alone, in the high-pressure limit, so a small molecule at a reactor's pressure can be far slower, and a surface far faster. The rates aren't checked against measurements, and an error of 10 kJ/mol changes one 8-fold at 300 °C. The methods share their entropies, whose error can be tenfold too, and isn't in the spread.", "200 °C": {"log10_of_the_rate_per_s": {"ωB97M-V": -25.6, "PBE0-D3(BJ)": -25.3, "r²SCAN-D4": -25.2, "ωB97M(2)": -26.2, "CCSD(T)": -26.6}, "spread_across_methods_in_powers_of_ten": 1.3, "in_ωB97M-V": {"set_by": "the products' parting", "ΔH_kJ_per_mol": 387, "log10_of_the_prefactor_of_exp(−ΔH/RT)_per_s": 17.2}}, "300 °C": {"log10_of_the_rate_per_s": {"ωB97M-V": -18.1, "PBE0-D3(BJ)": -17.9, "r²SCAN-D4": -17.9, "ωB97M(2)": -18.6, "CCSD(T)": -19.0}, "spread_across_methods_in_powers_of_ten": 1.1, "in_ωB97M-V": {"set_by": "the products' parting", "ΔH_kJ_per_mol": 387, "log10_of_the_prefactor_of_exp(−ΔH/RT)_per_s": 17.1}}, "400 °C": {"log10_of_the_rate_per_s": {"ωB97M-V": -12.9, "PBE0-D3(BJ)": -12.8, "r²SCAN-D4": -12.7, "ωB97M(2)": -13.4, "CCSD(T)": -13.6}, "spread_across_methods_in_powers_of_ten": 0.9, "in_ωB97M-V": {"set_by": "the products' parting", "ΔH_kJ_per_mol": 387, "log10_of_the_prefactor_of_exp(−ΔH/RT)_per_s": 17.1}}}, "species": [{"species": "GeF3Cl", "name": "chlorotrifluorogermane", "formula": "ClF3Ge", "spin": "singlet", "starts_relaxed": {"by the learned potential": 16, "by DFT, until clearly higher": 3}, "in_PBE0-D3(BJ)": {"bonds_to_the_centre": [{"ligand": "F", "count": 3, "distances_Å": {"Ge–F": 1.693}, "bond_order": 0.7, "relaxed_force_constant_N_per_m": 518, "ligand's_intrinsic_charge_e": -0.52}, {"ligand": "Cl", "count": 1, "distances_Å": {"Ge–Cl": 2.082}, "bond_order": 0.98, "relaxed_force_constant_N_per_m": 318, "ligand's_intrinsic_charge_e": -0.24}], "angles_degrees": {"Cl–Ge–F": [111], "F–Ge–F": [108]}, "centre's_charge_e": {"intrinsic": 1.79, "Bader": 2.54}, "dipole_moment_D": 1.3, "highest_filled_level_eV": -10.68, "orbital_gap_eV": 8.58, "zero_point_energy_kJ_per_mol": 23.0, "entropy_at_298_K_J_per_mol_K": 326, "strongest_harmonic_infrared_bands_[cm⁻¹,km/mol]": [[241, 43], [263, 47], [471, 55], [740, 74], [776, 201]], "atoms_Å": "Ge 0.000 0.000 0.000; F 0.179 1.201 1.179; F -0.532 -1.405 0.780; F -1.229 0.497 -1.052; Cl 1.783 -0.331 -1.022"}}, {"species": "GeF3", "name": "germanium trifluoride", "formula": "F3Ge", "spin": "doublet", "⟨S²⟩_in_ωB97M-V": 0.753, "starts_relaxed": {"by the learned potential": 16, "by DFT, until clearly higher": 3}, "in_PBE0-D3(BJ)": {"bonds_to_the_centre": [{"ligand": "F", "count": 3, "distances_Å": {"Ge–F": 1.717}, "bond_order": 0.75, "relaxed_force_constant_N_per_m": 444, "ligand's_intrinsic_charge_e": -0.51}], "angles_degrees": {"F–Ge–F": [107]}, "centre's_charge_e": {"intrinsic": 1.53, "Bader": 2.05}, "centre's_intrinsic_spin_population": 0.71, "dipole_moment_D": 2.11, "highest_filled_level_eV": -8.82, "orbital_gap_eV": 3.75, "zero_point_energy_kJ_per_mol": 16.8, "entropy_at_298_K_J_per_mol_K": 300, "strongest_harmonic_infrared_bands_[cm⁻¹,km/mol]": [[208, 19], [261, 34], [690, 32], [719, 237]], "atoms_Å": "Ge 0.000 0.000 0.000; F -0.896 -1.464 -0.061; F -1.144 1.279 -0.061; F 0.727 0.066 1.554"}}, {"species": "Cl", "name": "chlorine atom", "formula": "Cl", "smiles": "[Cl]", "spin": "doublet", "⟨S²⟩_in_ωB97M-V": 0.752}], "run_times": ["search over shapes, conformers and spins, with the learned potential OrbMol-v2, 2 runs (4 to 5 atoms): 15 to 17 s each on 4 vCPUs (AMD EPYC).", "PBE0-D3(BJ) relaxations and vibrations, in the DFT code, 3 runs (1 to 5 atoms): 5 to 157 s each on 4 vCPUs (AMD EPYC, Intel Xeon).", "single points in four functionals, with PBE0's charges and bond orders, in the DFT code, 3 runs (1 to 5 atoms): 7 to 60 s each on 4 vCPUs (AMD EPYC, Intel Xeon).", "CCSD(T) in a triple-zeta basis, and MP2 in a quadruple-zeta one, in the DFT code, 2 runs (4 to 5 atoms): 35 to 53 s each on 8 vCPUs (AMD EPYC, Intel Xeon).", "CCSD(T) in a triple-zeta basis, and MP2 in a quadruple-zeta one, in the DFT code (1 atoms): 4 s on 4 vCPUs (AMD EPYC).", "PBE0-D3(BJ) single points of the two unrelaxed fragments, in the DFT code (4 atoms): 6 s on 4 vCPUs (AMD EPYC)."]}